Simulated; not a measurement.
{"formula": "La2FeRu2", "space_group": "Immm", "property": "electric field gradients and quadrupole couplings", "method": {"name": "r²SCAN", "program": "dft", "known_error": "In our tests on 74 crystals, none a known magnet or with a U, 83 quadrupole couplings lay typically 10% from the measured ones, but small ones can be far off, and in four salts with nearly degenerate d orbitals Fe's Mössbauer splittings were mostly 1.6 to 3 times too large."}, "notes": ["The gradients are for atoms at rest. Vzz is the tensor's principal value of largest size. A coupling is the size of eQVzz/h, for the isotope's tabulated quadrupole moment Q (Stone, IAEA, INDC(NDS)-0833, 2021).", "The gradients are those of the magnetic state, whose order, uneven filling of the orbitals or slight distortion can give a site a gradient or an asymmetry that the structure's symmetry forbids. Where it makes a site's atoms differ, the largest is given. An NQR line leaves out the hyperfine field of that order, which would split it.", "The remaining notes are on the crystal's structure and ground state.", "r²SCAN puts the magnetic metals Cr, Fe and Co too low in energy beside many of their compounds, so one that has been made can seem unstable, most of all where that element is among its competing phases.", "r²SCAN can give a metal moments that are too large, or that the real one lacks, and can choose the wrong order."], "caution": "Some of these results are doubtful; see the notes after them.", "structure": {"cell": {"a": 4.029, "b": 6.022, "c": 8.727}, "sites": [["La", "4i", 0, 0, 0.2973], ["Fe", "2b", 0, 0.5, 0.5], ["Ru", "4g", 0, 0.2502, 0]], "relaxed_in": "r²SCAN", "starting_structure": "a calculated one from the Alexandria database"}, "values": {"sites": {"La": {"Vzz_1e21_V_per_m2": 7.11, "asymmetry": 0.32, "Vzz_axis": "along b", "isotope": "139La", "quadrupole_coupling_size_MHz": 35.4, "highest_NQR_line_MHz": 7.52}, "Fe": {"Vzz_1e21_V_per_m2": -3.73, "asymmetry": 0.46}, "Ru": {"Vzz_1e21_V_per_m2": -12.0, "asymmetry": 0.46, "isotope": "101Ru", "quadrupole_coupling_size_MHz": 134, "highest_NQR_line_MHz": 38.7}}}, "ground_state": {"method": "r²SCAN", "program": "dft", "energy_above_hull_meV_per_atom": 61, "magnetic_order": "antiferromagnetic"}, "notes_on_the_results": {"notes": ["At Fe and Ru, a coarser mesh of k-points may change the gradient by up to a quarter, or by 0.04 × 10²¹ V/m² where it is small.", "The remaining notes are on the crystal's structure and ground state.", "A non-collinear magnetic order, of which none was calculated, is likely to be lower.", "In its magnetic order, a distortion strains the crystal by up to 1.3% and shifts atoms by up to 0.04 Å, which is averaged out in the structure that is given."]}, "run_times": {"this_property": ["r²SCAN single point with electric field gradients, 2 runs (10 atoms, spin-polarised): 57 s (945 k-points) and 4.0 min (2,025 k-points) on 16 vCPUs (AMD EPYC)."]}}